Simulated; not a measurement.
{"title": "Co-reactant's ligand exchange, on hydroxylated monoclinic HfO₂(-111), with 2.3 terminal OH and 2.3 bridging OH per nm²: first Si(OEt)₄ binds at O–H and loses OEt as EtOH; and in this step H₂O replaces the grafted group's OEt with OH, releasing EtOH", "sort": "co-reactant's ligand exchange", "process": "Steps of this sort occur in a co-reactant's half-cycle of atomic layer deposition. These molecules and this surface are one of many combinations that were calculated for comparison, and need not be a working process.", "equation": "O–Si(OEt)₃* + H₂O → O–Si(OH)(OEt)₂* + EtOH", "notation": "A star marks what is bound to the surface. The atoms before a grafted atom count the surface's hydrogens that its ligands have taken, and it may be bonded to more. OEt is ethoxo.", "surface": "hydroxylated monoclinic HfO₂(-111), with 2.3 terminal OH and 2.3 bridging OH per nm², carrying the product of O–H* + Si(OEt)₄ → O–Si(OEt)₃* + EtOH. Its Si atom is bonded to two O of the face's own", "molecules": ["Si(OEt)₄, tetraethoxysilane (TEOS)", "H₂O, water", "EtOH, ethanol"], "series": [{"series": "on several surfaces: first Si(OEt)₄ binds at X–H and loses OEt as EtOH; and in this step H₂O replaces the grafted group's OEt with OH, releasing EtOH", "what_changes": "the surface", "here": "hydroxylated monoclinic HfO₂(-111), with 2.3 terminal OH and 2.3 bridging OH per nm²"}, {"series": "on hydroxylated monoclinic HfO₂(-111), with 2.3 terminal OH and 2.3 bridging OH per nm²: first SiL₄ binds at O–H and loses L as HL; and in this step H₂O replaces the grafted group's L with OH, releasing HL", "what_changes": "the ligand L", "here": "OEt"}], "method": {"slab": "The slab was cut from the bulk crystal, with 3 trilayers, of which the lowest is held. Water was split on it, at places that were sought with the learned potential PET-MAD and ranked in r²SCAN+rVV10. Its back has the same ending, which is held too. The cell has r²SCAN+rVV10's own lattice constants. A terminal OH can lean over to bridge two Hf at almost no change of energy, so an adsorbate can move it. On the like face of ZrO₂ every OH is bridging. For this record DFT relaxed all but the 45 held atoms of the slab's 150 (Hf₃₆SiC₆H₂₆O₈₁), in a periodic cell of 11.87 by 12.09 Å at 114° (1.31 nm²) that is 30 Å high.", "dft": "Plane-wave PAW DFT in our DFT code, with a cutoff of 540 eV (around which the plane waves fade out), the Γ point alone, Gaussian smearing of 0.01 eV and a dipole correction. Each gas is one molecule in a box, at the same cutoff. Structures were converged on r²SCAN+rVV10's own forces, to 0.03 eV/Å unless a doubt says otherwise, by our optimiser, in which a learned potential only chooses the next point. Each energy is then a single point with a search for lower electronic states, magnetic ones included. The values in HSE06-D3(BJ), rev-vdW-DF2, RPBE and ωB97M-V are such single points on r²SCAN+rVV10's structures, and not those methods' own minima or saddles. RPBE has no dispersion term, so can put a state that dispersion binds, as it does a large adsorbed molecule, far too high.", "search": "Paths were searched with the potential PET-MAD (PET-MAD-S 1.6, learned from r²SCAN without spin), with D3(BJ) added. From 8 choices of reacting atoms it relaxed 259 poses with the bonds half made, tried to climb from 40 of them to saddles, and drove the bonds from 20 other starts, and found 29 paths, repeats included. The choices were of these sorts: at the grafted Si, with the molecule's hydrogen going straight to the OEt; at the grafted Si, with the molecule's proton passed on by an OH bonded to two Hf; at the grafted Si, with the molecule's proton passed on by an OH bonded to one Hf. A second learned potential made 149 further searches for saddles and relaxed 200 poses of the adsorbed gas. 7 of the lowest paths were then tried in DFT. The record gives one that runs downhill from the gas if there is one, and otherwise the lowest, preferring those without side reactions. Each saddle has a negative curvature in DFT, and was followed down on both sides. A lower path, or another reaction altogether, may exist. Any barrier between the gas and the path's start wasn't searched for in DFT.", "zero_point_terms": "They are harmonic, from the vibrations of 18 atoms at and around the reacting bonds, with all the others held. Each is for r²SCAN+rVV10's own states, and needn't suit a method whose value is between others.", "warnings": "The optimiser's points go through the program's interface for dynamics, which can warn of a trajectory's energy whenever the search jumps to an unrelated structure. A real change of electronic state at a given structure shows against its single point, and is then listed as a doubt."}, "known_errors": ["This sort of step missed our check against measurements. Against 4 measured apparent activation energies, of silanes with silica's OH and of water with Al–CH₃, with zero-point terms added, r²SCAN+rVV10 was off by 0.27 eV on average (31% of their mean size), and too low in 2. On the same structures the error was 0.26 eV (30%) in HSE06-D3(BJ), 0.28 eV (33%) in rev-vdW-DF2, 0.48 eV (56%) in RPBE. Of 5 differences over 0.3 eV between those cases, r²SCAN+rVV10 had the right sign in 3, and was off by 0.45 eV (55%) on average. One reference was measured in supercritical CO₂, and one is our slope through two measured rates. No barrier of a metal precursor, or on a nitride, was checked. As a rough test of energies, one molecule's ligand exchanges in r²SCAN+rVV10 released this share of a whole cycle's measured heat, which includes the film's condensation: 72% for Al₂O₃.", "In 97 random steps of this kind, searched with one potential, a second search with twice the tries found a path more than 0.1 eV lower, or one with no barrier, in 16, where barriers averaged 0.9 eV. Three slower ones hadn't ended, and neither search can find a mechanism that wasn't among its routes.", "On our structures, mostly of non-metals, VASP's single points repeated 133 of r²SCAN+rVV10's barriers to 0.008 eV on average (1% of their mean size), and 159 reaction energies to 0.012 eV (1%). A finer k-mesh moved such values by under 0.01 eV on average (under 1%), and by 0.17 eV at most.", "Energies are electronic ones, extrapolated to no smearing, with no zero-point, thermal or entropy terms and no spin–orbit coupling. They hold for this slab and coverage, and the slab's size wasn't varied for this case."], "doubts": ["Some of these results are doubtful; see the notes after them."], "reacting_bonds": {"site_and_mechanism": "at the grafted Si, with the molecule's hydrogen going straight to the OEt", "bonds_to_form": ["H152–O137", "Si126–O151"], "bonds_to_break": ["O151–H152", "Si126–O137"], "bonds_free_to_break_or_stay": ["Hf107–O137"]}, "outcome": "One saddle was found on the path.", "values": [{"quantity": "barrier", "definition": "The energy of the saddle less that of the adsorbed complex. The path itself starts 1.10 eV above the latter, and no barrier between those two was calculated.", "eV": {"r²SCAN+rVV10": 1.79, "HSE06-D3(BJ)": 1.81, "rev-vdW-DF2": 1.66, "RPBE": 1.51, "ωB97M-V": 1.98}, "agreement": "The slab's 4 methods with dispersion span 0.32 eV, or 18% of r²SCAN+rVV10's value.", "zero_point_term_to_add_eV": {"r²SCAN+rVV10": -0.1}}, {"quantity": "saddle's energy from the gas", "definition": "The energy of the saddle less that of the reactants apart. It's negative where the saddle lies below the gas's level.", "eV": {"r²SCAN+rVV10": 0.4, "HSE06-D3(BJ)": 0.52, "rev-vdW-DF2": 0.45, "RPBE": 0.89, "ωB97M-V": 0.6}, "agreement": "The slab's 4 methods with dispersion agree on the sign, and span 0.20 eV, or 50% of r²SCAN+rVV10's value. RPBE, without dispersion, has the same sign as r²SCAN+rVV10.", "zero_point_term_to_add_eV": {"r²SCAN+rVV10": 0.02}}, {"quantity": "reverse barrier, with further reactions", "definition": "The energy of the saddle less that of the path's end. It isn't that of the equation as written, since other bonds have changed too (in the path's end, O109–Si126 parted).", "eV": {"r²SCAN+rVV10": 0.47, "HSE06-D3(BJ)": 0.5, "rev-vdW-DF2": 0.49, "RPBE": 0.69, "ωB97M-V": 0.66}, "agreement": "The slab's 4 methods with dispersion span 0.19 eV, or 40% of r²SCAN+rVV10's value.", "zero_point_term_to_add_eV": {"r²SCAN+rVV10": -0.06}}, {"quantity": "adsorption energy", "definition": "The energy of the adsorbed complex less that of the reactants apart. It's negative where the gas binds, before it reacts. Only places near the reacting sites were searched.", "eV": {"r²SCAN+rVV10": -1.39, "HSE06-D3(BJ)": -1.29, "rev-vdW-DF2": -1.21, "RPBE": -0.62, "ωB97M-V": -1.37}, "agreement": "The slab's 4 methods with dispersion agree on the sign, and span 0.18 eV, or 13% of r²SCAN+rVV10's value. RPBE, without dispersion, has the same sign as r²SCAN+rVV10.", "zero_point_term_to_add_eV": {"r²SCAN+rVV10": 0.12}}, {"quantity": "reaction energy", "definition": "The energy of the products apart less that of the reactants apart. It's negative where the step releases energy. The surface after was relaxed from this path's end, and may not be in its lowest form.", "eV": {"r²SCAN+rVV10": 0.31, "HSE06-D3(BJ)": 0.34, "rev-vdW-DF2": 0.3, "RPBE": -0.17, "ωB97M-V": 0.36}, "agreement": "The slab's 4 methods with dispersion agree on the sign, and span 0.06 eV, or 19% of r²SCAN+rVV10's value. RPBE, without dispersion, has the opposite sign to r²SCAN+rVV10.", "zero_point_term_to_add_eV": {"r²SCAN+rVV10": 0.05}}, {"quantity": "reaction energy to the lowest product found", "definition": "The same equation's energy, to the lowest product of a separate search over sites and conformers, which a learned potential proposed and DFT relaxed. No path to that product was calculated. This case's series take this value. Its route or site, before it relaxed: at the grafted Si, with the molecule's proton passed on by an OH bonded to two Hf. In it O116 is bonded to H152, Hf91 and Hf107; Si126 is bonded to O121, O151, O145, O137 and O109; O151 is bonded to H153 and Si126; H152 is bonded to O116.", "eV": {"r²SCAN+rVV10": 0.08, "HSE06-D3(BJ)": 0.11, "rev-vdW-DF2": 0.08, "RPBE": -0.23, "ωB97M-V": 0.12}, "agreement": "The slab's 4 methods with dispersion agree on the sign, and span 0.04 eV. RPBE, without dispersion, has the opposite sign to r²SCAN+rVV10."}, {"quantity": "reaction energy before anything leaves, with further reactions", "definition": "The energy of the path's end less that of the reactants apart. It isn't that of the equation as written, since other bonds have changed too (in the path's end, O109–Si126 parted).", "eV": {"r²SCAN+rVV10": -0.08, "HSE06-D3(BJ)": 0.02, "rev-vdW-DF2": -0.04, "RPBE": 0.2, "ωB97M-V": -0.06}, "agreement": "The slab's 4 methods with dispersion lie on both sides of zero, and span 0.10 eV. RPBE, without dispersion, has the opposite sign to r²SCAN+rVV10.", "zero_point_term_to_add_eV": {"r²SCAN+rVV10": 0.08}}, {"quantity": "desorption energy of what leaves, with further reactions", "definition": "The energy of the products apart less that of the path's end. It includes the surface's relaxation afterwards, and no barrier to it was searched for. It isn't that of the equation as written, since other bonds have changed too (in the path's end, O109–Si126 parted).", "eV": {"r²SCAN+rVV10": 0.38, "HSE06-D3(BJ)": 0.32, "rev-vdW-DF2": 0.34, "RPBE": -0.37, "ωB97M-V": 0.42}, "agreement": "The slab's 4 methods with dispersion agree on the sign, and span 0.10 eV, or 26% of r²SCAN+rVV10's value. RPBE, without dispersion, has the opposite sign to r²SCAN+rVV10.", "zero_point_term_to_add_eV": {"r²SCAN+rVV10": -0.03}}], "rate_constants": {"about": "log₁₀ of rates in s⁻¹ over one saddle at one site, by harmonic transition-state theory. Each takes its method's energies, and r²SCAN+rVV10's quantum vibrations of the atoms that the zero-point terms cover, with those under 50 cm⁻¹ raised to that. The spread is that of the methods with dispersion. It isn't the whole error, since tunnelling, other paths, anharmonic motion and the other atoms' entropy are left out. None is given where a barrier is too low for the theory, or from a molecule that the method binds by under 3kT. They haven't been checked against measurements, and aren't rates of growth or etching.", "tables": [{"of": "From the gas over the saddle. It's for a free site and an ideal gas at 1 Torr, and holds while adsorbed molecules mostly desorb again. None is given where they would mostly fill the site.", "rates": [{"celsius": 300, "log10_per_second": {"r²SCAN+rVV10": null, "HSE06-D3(BJ)": -2.8, "rev-vdW-DF2": -2.1, "RPBE": -6.0, "ωB97M-V": null}}, {"celsius": 400, "log10_per_second": {"r²SCAN+rVV10": -1.2, "HSE06-D3(BJ)": -2.1, "rev-vdW-DF2": -1.5, "RPBE": -4.9, "ωB97M-V": -2.7}, "spread_in_decades": 1.5}]}, {"of": "From the adsorbed complex over the saddle. The molecule can desorb instead, so this doesn't rank gases by how readily they react.", "rates": [{"celsius": 100, "log10_per_second": {"r²SCAN+rVV10": -10.0, "HSE06-D3(BJ)": -10.3, "rev-vdW-DF2": -8.3, "RPBE": -6.3, "ωB97M-V": -12.6}, "spread_in_decades": 4.3}, {"celsius": 200, "log10_per_second": {"r²SCAN+rVV10": -5.2, "HSE06-D3(BJ)": -5.4, "rev-vdW-DF2": -3.8, "RPBE": -2.2, "ωB97M-V": -7.2}, "spread_in_decades": 3.4}, {"celsius": 300, "log10_per_second": {"r²SCAN+rVV10": -2.0, "HSE06-D3(BJ)": -2.2, "rev-vdW-DF2": -0.9, "RPBE": 0.4, "ωB97M-V": -3.7}, "spread_in_decades": 2.8}, {"celsius": 400, "log10_per_second": {"r²SCAN+rVV10": 0.2, "HSE06-D3(BJ)": 0.0, "rev-vdW-DF2": 1.2, "RPBE": 2.3, "ωB97M-V": -1.2}, "spread_in_decades": 2.4}]}]}, "states": {"about": "All of these are r²SCAN+rVV10's, unless a key names another method. An atom's number is its place in the cell, and a bonded neighbour is any atom within about 1.3 times the sum of the covalent radii, which at a saddle can be a mere contact. Energies count from the surface before the step, with any arriving gas far away. An imaginary wavenumber is from DFT's curvature along a direction that the optimiser's model gave, so its size is a lower limit. Stiff vibrations are the harmonic ones above 1300 cm⁻¹, of the atoms around the reacting bonds alone. A slab's gap and edges are those of the whole thin slab at its k-points, surface states and underside included, so they aren't the material's own. Where a molecule has no bound empty level, its LUMO is a state of its box. The dipole is the whole cell's, and is positive where its positive end is on top.", "in_order": [{"state": "the surface before the step", "is": "a minimum", "lengths_Å": {"Si126–O137": 1.74, "Hf107–O137": 2.2}, "bonded_neighbours_Å": {"Hf107": "O96 2.03, O83 2.07, O85 2.16, O116 2.16, O137 2.20, O114 2.21, O109 2.21", "Si126": "O121 1.64, O129 1.67, O145 1.73, O137 1.74, O109 1.85", "O137": "C136 1.45, Si126 1.74, Hf107 2.20"}, "bader_charges_e": {"Hf107": 2.75, "Si126": 3.32, "O137": -1.38}, "gap_eV": {"r²SCAN+rVV10": 4.54, "HSE06-D3(BJ)": 5.75}, "band_edges_from_the_vacuum_eV": {"r²SCAN+rVV10": {"highest_filled": -6.31, "lowest_empty": -1.77}, "HSE06-D3(BJ)": {"highest_filled": -7.14, "lowest_empty": -1.38}}, "dipole_e_Å": 0.3}, {"state": "the arriving gas", "is": "a molecule of H₂O", "lengths_Å": {"O151–H152": 0.96}, "stiff_vibrations_per_cm": [1642, 3811, 3913], "bonded_neighbours_Å": {"O151": "H152 0.96, H153 0.96", "H152": "O151 0.96"}, "bader_charges_e": {"O151": -1.13, "H152": 0.57}, "homo_lumo_gap_eV": {"r²SCAN+rVV10": 7.22, "HSE06-D3(BJ)": 7.97}}, {"state": "the adsorbed complex", "is": "a minimum off the path, the lowest that was found with the gas whole, which may lie at another site", "energy_eV": -1.39, "lengths_Å": {"O151–H152": 1.01, "O151–Hf102": 2.31, "H152–O122": 1.63}, "bonded_neighbours_Å": {"Hf102": "O81 2.04, O114 2.09, O104 2.12, O96 2.15, O110 2.16, O90 2.24, O151 2.31", "O122": "H124 0.96, Hf98 2.09", "O151": "H153 0.97, H152 1.01, Hf102 2.31", "H152": "O151 1.01"}, "bader_charges_e": {"Hf102": 2.73, "O122": -1.27, "O151": -1.25, "H152": 0.65, "sum over the atoms from the gas": 0.01}, "gap_eV": {"r²SCAN+rVV10": 4.6, "HSE06-D3(BJ)": 5.79}, "dipole_e_Å": 0.38, "other_bonds_since_the_reactants": "Hf102–O151 formed"}, {"state": "the path's start", "is": "a minimum", "energy_eV": -0.29, "lengths_Å": {"H152–O137": 2.69, "Si126–O151": 2.01, "O151–H152": 0.96, "Si126–O137": 1.85, "Hf107–O137": 2.17}}, {"state": "the saddle", "is": "a saddle", "energy_eV": 0.4, "lengths_Å": {"H152–O137": 1.24, "Si126–O151": 1.83, "O151–H152": 1.16, "Si126–O137": 2.86, "Hf107–O137": 2.13}, "angles_deg": {"O151–H152–O137": 157, "Si126–O137–H152": 49, "Hf107–O137–H152": 107, "H152–O151–Si126": 95, "O137–Si126–O151": 55}, "imaginary_wavenumber_per_cm": 199, "bonded_neighbours_Å": {"Hf107": "O96 2.01, O137 2.13, O83 2.14, O85 2.15, O114 2.17, O116 2.20, O109 2.24", "Si126": "O129 1.66, O121 1.69, O145 1.69, O109 1.79, O151 1.83", "O137": "H152 1.24, C136 1.43, Hf107 2.13", "O151": "H153 0.97, H152 1.16, Si126 1.83", "H152": "O151 1.16, O137 1.24"}, "bader_charges_e": {"Hf107": 2.75, "Si126": 3.31, "O137": -1.24, "O151": -1.34, "H152": 0.64}, "gap_eV": {"r²SCAN+rVV10": 4.66, "HSE06-D3(BJ)": 5.84}, "dipole_e_Å": 0.18}, {"state": "the path's end", "is": "a minimum", "energy_eV": -0.08, "lengths_Å": {"H152–O137": 0.98, "Si126–O151": 1.66, "O151–H152": 1.71, "Si126–O137": 3.53, "Hf107–O137": 2.26}, "bonded_neighbours_Å": {"Hf107": "O96 2.05, O83 2.08, O109 2.14, O85 2.15, O116 2.17, O114 2.23, O137 2.26", "Si126": "O121 1.59, O129 1.62, O151 1.66, O145 1.67", "O137": "H152 0.98, C136 1.45, Hf107 2.26", "O151": "H153 0.96, Si126 1.66", "H152": "O137 0.98"}, "bader_charges_e": {"Hf107": 2.76, "Si126": 3.32, "O137": -1.21, "O151": -1.42, "H152": 0.65}, "gap_eV": {"r²SCAN+rVV10": 4.75, "HSE06-D3(BJ)": 5.83}, "dipole_e_Å": 0.75, "other_bonds_since_the_reactants": "O109–Si126 parted"}, {"state": "the surface after the step", "is": "a minimum", "lengths_Å": {"Si126–O151": 1.74}, "stiff_vibrations_per_cm": [3830], "bonded_neighbours_Å": {"Hf107": "O96 2.02, O83 2.07, O85 2.15, O116 2.16, O151 2.19, O114 2.21, O109 2.24", "Si126": "O121 1.64, O129 1.68, O145 1.72, O151 1.74, O109 1.84", "O151": "H153 0.96, Si126 1.74, Hf107 2.19"}, "bader_charges_e": {"Hf107": 2.75, "Si126": 3.32, "O151": -1.41}, "gap_eV": {"r²SCAN+rVV10": 4.57, "HSE06-D3(BJ)": 5.79}, "band_edges_from_the_vacuum_eV": {"r²SCAN+rVV10": {"highest_filled": -6.36, "lowest_empty": -1.78}, "HSE06-D3(BJ)": {"highest_filled": -7.19, "lowest_empty": -1.4}}, "dipole_e_Å": 0.29, "other_bonds_since_the_reactants": "Hf107–O151 formed"}, {"state": "the leaving gas", "is": "a molecule of C₂H₆O", "lengths_Å": {"H152–O137": 0.96}, "bonded_neighbours_Å": {"O137": "H152 0.96, C136 1.43", "H152": "O137 0.96"}, "bader_charges_e": {"O137": -1.11, "H152": 0.56}, "homo_lumo_gap_eV": {"r²SCAN+rVV10": 6.34, "HSE06-D3(BJ)": 6.96}}]}, "structures": {"about": "Positions in Å of the reacting groups and the atoms that hold them, with the vacuum along +z. The slab is periodic in its plane, so two bonded atoms may be printed a cell apart. The minima and saddles are r²SCAN+rVV10's.", "the path's start": "O83 0.37 9.89 13.64; O85 -2.38 10.87 13.97; O96 0.66 12.47 14.80; Hf107 -0.63 10.94 15.15; O109 -1.40 8.91 15.52; O114 -1.68 12.83 15.50; O116 1.19 10.13 16.12; O121 -3.54 8.88 16.74; Si126 -1.92 8.84 17.25; O129 -2.18 8.86 18.93; C135 -0.50 12.29 18.53; C136 -1.79 11.64 18.10; O137 -1.57 10.65 17.08; H138 0.03 12.75 17.69; H139 -0.70 13.07 19.27; H140 0.19 11.57 18.98; H141 -2.26 11.14 18.95; H142 -2.49 12.38 17.71; O145 -1.64 7.10 17.05; O151 -0.01 8.77 17.87; H152 -0.03 9.19 18.74; H153 0.59 9.30 17.26", "the saddle": "O83 0.34 9.85 13.65; O85 -2.38 10.86 13.99; O96 0.65 12.48 14.76; Hf107 -0.60 10.98 15.20; O109 -1.50 8.98 15.68; O114 -1.70 12.84 15.46; O116 1.22 10.09 16.07; O121 -3.61 8.66 16.72; Si126 -2.04 8.57 17.33; O129 -2.48 8.92 18.90; C135 -0.45 13.29 18.45; C136 -1.44 12.18 18.19; O137 -0.91 11.20 17.30; H138 -0.20 13.84 17.54; H139 -0.86 14.00 19.18; H140 0.49 12.89 18.84; H141 -1.70 11.66 19.12; H142 -2.37 12.58 17.76; O145 -1.58 6.96 17.11; O151 -0.38 9.01 17.96; H152 -0.52 10.15 17.83; H153 0.31 8.86 17.30", "the path's end": "O83 0.40 9.94 13.60; O85 -2.41 10.93 13.93; O96 0.65 12.45 14.80; Hf107 -0.63 10.89 15.14; O109 -1.53 8.95 15.25; O114 -1.70 12.81 15.49; O116 1.13 10.05 16.10; O121 -3.65 8.41 16.75; Si126 -2.72 7.86 17.91; O129 -3.45 6.89 18.99; C135 -0.39 12.97 18.49; C136 -1.60 12.12 18.18; O137 -1.24 11.01 17.31; H138 0.09 13.34 17.59; H139 -0.69 13.82 19.11; H140 0.37 12.40 19.03; H141 -2.02 11.68 19.08; H142 -2.37 12.69 17.67; O145 -1.35 7.15 17.28; O151 -2.09 9.05 18.87; H152 -1.35 10.19 17.84; H153 -2.57 9.22 19.69"}, "notes_on_the_results": {"doubts": ["The path's start lies 1.10 eV above the adsorbed complex. No path up to it was converged, so a higher saddle may lie there. Or a much easier way may start from that complex.", "By the path's end, O109–Si126 parted too. The equation doesn't show that, and the energies include it.", "In the adsorbed complex, from which the barrier counts, the gas is bonded to Hf102 and not to the reacting site. It binds there by 1.39 eV in r²SCAN+rVV10, so much of that value may be its release, and not the reaction's own barrier."]}, "run_times": ["search for the lowest product with the learned potential PET-MAD and D3(BJ), 2 runs (153 to 159 atoms): 681 to 829 s each on 16 vCPUs (AMD EPYC).", "first guesses at the step's saddles with the learned potential PET-MAD and D3(BJ), 2 runs (153 to 159 atoms): 610 to 994 s each on 16 vCPUs (AMD EPYC, Intel Xeon).", "relaxations with a learned potential, and not DFT, 3 runs (144 to 153 atoms): 45 to 85 s each on one shared H100.", "checks of the proposed structures with the learned potential PET-MAD and D3(BJ), 3 runs (153 to 159 atoms): 78 to 631 s each on 8 vCPUs (AMD EPYC).", "r²SCAN+rVV10 relaxation in our DFT code, with the learned potential PET-MAD choosing the steps, 15 runs (126 to 153 atoms): 44 to 224 s each on 16 vCPUs (AMD EPYC, Intel Xeon).", "r²SCAN+rVV10 single point in our DFT code, with a search for lower electronic states, 18 runs (126 to 153 atoms): 99 to 651 s each on 16 vCPUs (AMD EPYC, AMD EPYC 9755, Intel Xeon, Intel Xeon 6975P-C).", "r²SCAN+rVV10 relaxation of a molecule in our DFT code, with the learned potential PET-MAD choosing the steps (33 atoms): 28 s on 16 vCPUs (AMD EPYC).", "r²SCAN+rVV10 single point of a molecule in our DFT code, with a search for lower electronic states (33 atoms): 28 s on 16 vCPUs (AMD EPYC).", "search for the step's paths with the learned potential PET-MAD and D3(BJ) (153 atoms): 14,468 s on 16 vCPUs (AMD EPYC).", "searches for saddles and their ends with a learned potential, and not DFT, 3 runs (153 atoms): 20 to 868 s each on one shared H100.", "turning groups about their bonds, with no energies: 4 s on 4 vCPUs (AMD EPYC).", "r²SCAN+rVV10 relaxation of a molecule in our DFT code, with the learned potential PET-MAD choosing the steps, 3 runs (3 to 9 atoms): 12 to 27 s each on 8 vCPUs (AMD EPYC).", "r²SCAN+rVV10 single point of a molecule in our DFT code, with a search for lower electronic states, 3 runs (3 to 9 atoms): 15 to 31 s each on 8 vCPUs (AMD EPYC, AMD EPYC 9755).", "r²SCAN+rVV10 search for saddles and their ends in our DFT code, with the learned potential PET-MAD choosing the steps (153 atoms): 1,680 s on 16 vCPUs (AMD EPYC).", "rev-vdW-DF2 single point in our DFT code, with a search for lower electronic states, 2 runs (144 to 150 atoms): 116 to 230 s each on 16 vCPUs (AMD EPYC, Intel Xeon).", "RPBE single point in our DFT code, with a search for lower electronic states, 2 runs (144 to 150 atoms): 98 to 115 s each on 16 vCPUs (AMD EPYC, Intel Xeon).", "HSE06-D3(BJ) single point in our DFT code, with a search for lower electronic states, 2 runs (144 to 150 atoms): 699 to 782 s each on 16 vCPUs (AMD EPYC).", "ωB97M-V single point in our DFT code, with a search for lower electronic states, 2 runs (144 to 150 atoms): 2,544 to 2,892 s each on 16 vCPUs (AMD EPYC, Intel Xeon).", "rev-vdW-DF2 single point of a molecule in our DFT code, with a search for lower electronic states, 2 runs (3 to 9 atoms): 11 to 13 s each on 8 vCPUs (AMD EPYC).", "RPBE single point of a molecule in our DFT code, with a search for lower electronic states, 2 runs (3 to 9 atoms): 6 to 8 s each on 8 vCPUs (AMD EPYC).", "HSE06-D3(BJ) single point of a molecule in our DFT code, with a search for lower electronic states, 2 runs (3 to 9 atoms): 12 to 25 s each on 8 vCPUs (AMD EPYC, AMD EPYC 9755).", "ωB97M-V single point of a molecule in our DFT code, with a search for lower electronic states, 2 runs (3 to 9 atoms): 34 to 75 s each on 8 vCPUs (AMD EPYC, AMD EPYC 9755).", "rev-vdW-DF2 single points on 4 structures in our DFT code, with a search for lower electronic states (153 atoms): 390 s on 16 vCPUs (AMD EPYC).", "RPBE single points on 4 structures in our DFT code, with a search for lower electronic states (153 atoms): 261 s on 16 vCPUs (AMD EPYC).", "HSE06-D3(BJ) single points on 4 structures in our DFT code, with a search for lower electronic states (153 atoms): 2,774 s on 16 vCPUs (AMD EPYC).", "ωB97M-V single points on 4 structures in our DFT code, with a search for lower electronic states (153 atoms): 12,898 s on 16 vCPUs (Intel Xeon).", "r²SCAN+rVV10 force constants by finite differences in our DFT code, 5 runs (144 to 153 atoms): 1,240 to 6,171 s each on 16 vCPUs (AMD EPYC, AMD EPYC 9755, Intel Xeon).", "r²SCAN+rVV10 force constants by finite differences in our DFT code, 2 runs (3 to 9 atoms): 35 to 134 s each on 8 vCPUs (AMD EPYC)."]}